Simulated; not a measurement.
{"formula": "Cr2Pt8P", "space_group": "P4/mmm", "property": "optical response and colour of a metal", "method": {"name": "r²SCAN", "program": "dft", "known_error": "In our tests on 21 metals, its reflectance near 633 nm missed the measured one by 4 percentage points in the median, but by 19 to 28 in copper, TiN and AuAl₂, and in an earlier test by 38 in VN."}, "notes": ["The spectrum is that of independent particles, without local fields or spin–orbit coupling. The free electrons' damping isn't calculated, but taken as 0.1 eV. The transitions between bands are smeared by 0.1 eV, and their lifetimes, which would smooth peaks and dips, are left out.", "A reflectance is a flat surface's at normal incidence, and the colour is that of its mirror reflection in daylight. They and ε are means over polarisations. The film is free-standing and has that mean ε, and the sunlight is AM1.5G. The sphere is far smaller than the wavelength, and a value for a range is a mean over photon energy. The dip is the lowest clear local minimum from 390 to 750 nm, and its place is only rough.", "These are the figures of the magnetic order that is given, and can change much with that order. The plasma energy and colour can be far off if the moments are false.", "The lowest plasmon is taken as the first energy at which ε₁ rises through zero with an ε₂ under 2, or under 5 if that zero is sharp.", "The remaining notes are on the crystal's structure and ground state.", "r²SCAN can give a metal moments that are too large, or that the real one lacks, and can choose the wrong order."], "values": {"unscreened_plasma_energy_of_free_electrons_eV": 4.03, "least_unscreened_plasma_energy_over_polarisations_eV": 2.97, "polarisation_of_plasmon_and_onset": "across c", "lowest_plasmon_eV": null, "interband_onset_eV": null, "reflectance_percent": {"450 nm": 64, "550 nm": 60, "633 nm": 63, "650 nm": 63}, "permittivity_at_633_nm": {"ε1": -4.4, "ε2": 30}, "dip_in_reflectance": {"wavelength_nm": 540, "reflectance_percent": 60}, "interband_ε2": {"0.5 eV": 81, "0.75 eV": 56, "1 eV": 41, "1.25 eV": 30, "1.5 eV": 32, "2 eV": 29, "3 eV": 16, "5 eV": 7.3}, "plasmonic_quality_−ε1/ε2_at_633_nm": 0.15, "colour_CIELAB": {"L*": 82, "a*": 2, "b*": -2, "C*": 3}, "sunlight_absorbed_by_an_opaque_piece_percent": 36, "daylight_through_a_10_nm_film_percent": 15, "width_of_hyperbolic_range_eV": 0.0, "absorption_of_a_small_sphere_in_water_um2_per_um3": {"400 to 700 nm": 11, "700 to 1350 nm": 4.0}, "mean_interband_ε2_from_800_to_2500_nm": 44}, "structure": {"cell": {"a": 3.898, "c": 10.838}, "sites": [["Cr", "2g", 0, 0, 0.3227], ["Pt", "2e", 0, 0.5, 0.5], ["Pt", "2h", 0.5, 0.5, 0.319], ["Pt", "4i", 0, 0.5, 0.1344], ["P", "1c", 0.5, 0.5, 0]], "relaxed_in": "r²SCAN", "starting_structure": "a guess, made by putting other elements into another crystal's structure, and relaxing or resizing it with learned potentials"}, "ground_state": {"method": "r²SCAN", "program": "dft", "energy_above_hull_meV_per_atom": 0, "magnetic_order": "ferromagnetic"}, "notes_on_the_results": {"notes": ["The free electrons' plasma energy is 4.03 eV (4.5 across c and 3.0 along c). The plasmon is given for light polarised across c, where the crystal conducts best. That polarisation's ε₁ first rises through zero at 1.24 eV, but with an ε₂ of 29 that is too damped to count as a plasmon. That polarisation has no plasmon up to 24 eV.", "Up to 8 eV, the mean ε₂ of the transitions between bands has a local peak of 39 at 1.7 eV. For light polarised across c, the ε₂ of the transitions between bands is already over 1 at 0.3 eV, the lowest energy that is looked at, so no onset is given.", "The absorption of a small sphere of it in water has no strong, clear peak between 0.5 and 5 eV, but rises to 74 μm² per μm³ by 5 eV. The sphere's plasmon needs ε₁ near −3.5 and a small ε₂.", "From 1.25 eV to 1.40 eV, ε₁ is negative for one polarisation and positive for another, and that is the widest of several such stretches. But to count as hyperbolic it has to be larger in size than ε₂ in both, and no such range is 0.05 eV wide. Within that stretch it comes nearest at 1.32 eV, where ε is 4.3 + 29i across c and −4.5 + 31i along c."]}, "run_times": {"this_property": ["r²SCAN single point with independent-particle optics (11 atoms, 648 k-points, 324-point k-mesh for the optics, 195 bands, k·p interpolation between the k-points, spin-polarised): 66 s on 16 vCPUs (AMD EPYC)."]}}